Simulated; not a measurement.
{"formula": "Pb2ZnCoO6", "space_group": "R3", "property": "magnetic ground state among collinear orders", "method": {"name": "r²SCAN+U (U = 2.3 eV on Co)", "program": "dft", "known_error": "On oxides and halides with a U in our tests, it told rightly whether a magnet has a net moment or is an antiferromagnet in 158 of 184, missed measured ordered moments by 0.3 μB on average, and gave an order to 10 of 11 that really have none. Its competing phases and elements may have used any of our builds. Put on one zero, their energies agreed within 0.13 meV per atom in nine of ten, but about one magnetic run in fifty ended in another state."}, "notes": ["The moments are spins alone, and a site's is that within a sphere whose radius is about 0.4 of its atom's shortest bond.", "A label such as O1 counts that element's sites, in the structure's order.", "The values with spin–orbit coupling rest on a further run, with no atom moved and the spins started along c. All the others leave it out."], "caution": "Some of these results are doubtful; see the notes after them.", "values": {"magnetic_order": "antiferromagnetic", "kind_of_order_is_decided_in_this_method": false, "net_moment_μB_per_formula_unit": 0.0, "site_moments_μB": {"Co": [2.59, -2.59], "O1": [0.03, -0.03], "O2": [0.03, -0.03]}, "with_spin_orbit": {"sizes_of_spin_moments_μB": {"Co": 2.58}}, "without_it_on_the_same_k_points": {"sizes_of_spin_moments_μB": {"Co": 2.59}}, "list_of_orders": [{"order": "the ground state's order (spins opposed in 2/3 of the Co–Co pairs at 5.44 Å and 2/3 at 5.71 Å)", "energy_meV_per_magnetic_atom": -2.6}, {"order": "spins opposed in 2/3 of the Co–Co pairs at 5.44 Å and 1/3 at 5.71 Å", "energy_meV_per_magnetic_atom": -2.0}, {"order": "spins opposed in none of the Co–Co pairs at 5.44 Å and all at 5.71 Å", "energy_meV_per_magnetic_atom": -0.7}, {"order": "parallel spins", "energy_meV_per_magnetic_atom": 0}]}, "structure": {"cell": {"a": 5.437, "c": 14.295}, "sites": [["Pb", "3a", 0, 0, 0], ["Pb", "3a", 0, 0, 0.4977], ["Zn", "3a", 0, 0, 0.2184], ["Co", "3a", 0, 0, 0.7138], ["O", "9b", -0.0247, 0.6228, 0.4424], ["O", "9b", 0.0447, 0.3603, 0.2763]], "relaxed_in": "r²SCAN+U (U = 2.3 eV on Co)", "starting_structure": "a calculated one from the Alexandria database"}, "ground_state": {"method": "r²SCAN+U", "program": "dft", "energy_above_hull_meV_per_atom": 58}, "notes_on_the_results": {"notes": ["By their coarse meshes of k-points, the list's energies can be several meV off.", "The magnetic order is undecided, since the lowest states are too close to rank with confidence. One of them has a net moment of 3.0 μB per formula unit, and the values are for another. Spins are opposed in 2/3 of the Co–Co pairs at 5.44 Å and in 2/3 at 5.71 Å. The spins form alternating (012) layers, 3.9 Å apart.", "This is the lowest state found from ten collinear starts. The list's distances and energies, per Co, are from rougher runs with fewer k-points, on one structure close to the final one. With the two compared states relaxed and with the full k-points, this state lies 2.4 meV per Co below parallel spins.", "The electrons with a U may settle in several states, and this is the lowest that a search found in this cell.", "The crystal comes out as a metal with its U, which suits insulators: a U favours moments, and an order of charges or orbitals that would open a gap can be missed.", "Spin–orbit coupling takes the ground state's density of states at the Fermi level from 0.03 to 0.10 per eV per atom."]}}